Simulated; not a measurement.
{"formula": "PdCuAg", "space_group": "Cmcm", "property": "relaxed structure and formation energy", "method": {"name": "r²SCAN", "program": "dft", "known_error": "On alloys and other crystals with few anions or none in our tests, it missed measured formation enthalpies by 0.05 eV per atom and volumes by 1.5% on average. Its competing phases and elements may have used any of our builds. Put on one zero, their energies agreed within 0.13 meV per atom in nine of ten, but about one magnetic run in fifty ended in another state."}, "notes": ["A learned potential took the relaxation's first steps, and DFT finished it. No distortion of lower symmetry was looked for, except any that an order of spins or orbitals brings, so the crystal may be unstable against one.", "The hull is built from a list of measured and predicted phases of these elements, in the same method. Most of those were relaxed by a learned potential and then loosely by DFT, which in a few left the potential's cell as it was.", "In our tests the cohesive energies of 22 transition metals missed by 0.4 eV per atom on average, and a compound carries its elements' errors in proportion.", "The states at the Fermi level are averaged over about 0.1 eV.", "The formation energy is relative to fcc Pd (ferromagnetic in r²SCAN, unlike the real metal; the moments lower that metal by about 10 meV per Pd atom), fcc Cu and fcc Ag.", "Our list of phases has no other structure of this formula, so none was compared."], "structure": {"cell": {"a": 2.753, "b": 15.605, "c": 4.08}, "sites": [["Pd", "4c", 0, 0.1065, 0.25], ["Cu", "4c", 0, 0.4592, 0.25], ["Ag", "4c", 0, 0.2944, 0.25]], "relaxed_in": "r²SCAN", "before_relaxation": {"source": "a calculated one from the Alexandria database", "space_group": "Cmcm", "cell": {"a": 2.777, "b": 15.875, "c": 4.141}, "sites": [["Pd", "4c", 0, 0.1067, 0.25], ["Cu", "4c", 0, 0.4593, 0.25], ["Ag", "4c", 0, 0.2946, 0.25]]}}, "values": {"formation_energy_eV_per_atom": -0.049, "energy_above_hull_meV_per_atom": 49, "cohesive_energy_eV_per_atom": 3.67, "band_gap_eV": 0.0, "states_at_fermi_level_per_eV_per_atom": 0.28, "unenhanced_sommerfeld_coefficient_mJ_per_K2_per_mol_of_atoms": 0.66, "density_g_per_cm3": 10.53, "volume_Å3_per_atom": 14.61, "magnetic_order": "none", "dimensions_of_bonding": 3, "is_polar": false, "nearest_neighbours_Å": {"Cu–Cu": 2.4, "Cu–Ag": 2.57, "Pd–Cu": 2.67}, "neighbours": {"Pd": "6 Cu (4 at 2.67 and 2 at 2.68 Å), 2 Pd at 2.75 Å and 5 Ag (4 at 2.91 and 1 at 2.93 Å)", "Cu": "4 Cu (2 at 2.40 and 2 at 2.75 Å), 1 Ag at 2.57 Å and 6 Pd (4 at 2.67 and 2 at 2.68 Å)", "Ag": "1 Cu at 2.57 Å, 6 Ag (2 at 2.75 and 4 at 2.83 Å) and 5 Pd (4 at 2.91 and 1 at 2.93 Å) [cuboctahedron]"}, "lowest_mixture_of_other_formulas": [{"formula": "Pd3Cu4", "space_group": "R-3", "share_of_atoms": 0.467, "formation_energy_eV_per_atom": -0.121, "structure_is_from": "Alexandria"}, {"formula": "PdAg3", "space_group": "P4/mmm", "share_of_atoms": 0.444, "formation_energy_eV_per_atom": -0.075, "structure_is_by_analogy": true}, {"formula": "PdCu3", "space_group": "P4/mmm", "share_of_atoms": 0.089, "formation_energy_eV_per_atom": -0.102, "structure_is_from": "the Materials Project"}], "energy_above_that_mixture_meV_per_atom": 49}, "notes_on_the_results": {"notes": ["No lower state came from starting with parallel spins."]}, "run_times": {"relaxation_and_ground_state": ["The learned potential PET-MAD, first guess at the structure, which DFT may not use (6 atoms): 11 s on 4 vCPUs (AMD EPYC).", "r²SCAN single point, 5 runs (6 atoms): from 9 s (120 k-points, spin-polarised) to 21 s (400 k-points, spin-polarised, light settings) on 4 vCPUs (Intel Xeon), summing to 75 s.", "r²SCAN relaxation (6 atoms, 450 k-points, 5 steps): 16 s on 4 vCPUs (Intel Xeon).", "r²SCAN relaxation (6 atoms, 960 k-points, 4 steps): 6 s on 16 vCPUs (AMD EPYC).", "r²SCAN single point with band energies (6 atoms, 560 k-points, bands at 425 k-points): 5 s on 16 vCPUs (AMD EPYC).", "Together these used 9.7 vCPU-minutes."]}}